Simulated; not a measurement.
{"formula": "GaN", "space_group": "F-43m", "property": "relaxed structure and ground state", "method": {"name": "rev-vdW-DF2", "program": "VASP 6.6.1", "in_general": "The crystal is relaxed with density functional theory in VASP, a plane-wave PAW code, using rev-vdW-DF2, a nonlocal van der Waals functional, with spin. DFT starts from a learned potential's guess (PET-MAD or PET-OMat) where that lies near the starting structure, and from the starting structure too where the guess goes far. A few collinear magnetic orders are tried wherever a moment survives, and the relaxation keeps the starting symmetry unless such an order lowers it. All this is at 0 K, for perfectly ordered crystals, without zero-point energy, spin–orbit coupling or a Hubbard U. VASP gives the energies, forces and stresses, and our own optimiser moves the atoms and the cell, with the stress corrected for the finite cutoff."}, "values": {"volume_Å3_per_atom": 11.63, "density_g_per_cm3": 5.98, "formation_energy_eV_per_atom": -0.558, "band_gap_eV": 1.61, "least_direct_gap_eV": 1.61, "magnetic_order": "none"}, "structure": {"cell": {"a": 4.532}, "sites": [["Ga", "4a", 0, 0, 0], ["N", "4c", 0.25, 0.25, 0.25]], "relaxed_in": "rev-vdW-DF2", "starting_structure": "a calculated one from the Open Quantum Materials Database", "before_relaxation": {"space_group": "F-43m", "cell": {"a": 4.516}, "sites": [["Ga", "4a", 0, 0, 0], ["N", "4c", 0.25, 0.25, 0.25]]}}, "notes_on_the_results": {"notes": ["Relaxed GaN: space group F-43m, 2 atoms in the primitive cell, 11.63 Å³ per atom, 5.98 g/cm³", "Neighbours: Ga has 4 N at 1.96 Å [GaN₄ tetrahedron]. N has 4 Ga at 1.96 Å. The shortest Ga–Ga distance is 3.20 Å.", "Formation energy: −0.558 eV per atom, from α-Ga (space group Cmce) and N₂ molecules.", "Magnetism: no moments survive from a start with parallel spins.", "Band gap (rev-vdW-DF2): 1.61 eV, direct, at Γ."]}, "run_times": {"this_calculation": ["VASP, rev-vdW-DF2 single point, 2 runs (2 atoms): 11 s (6×6×6 k-mesh, spin-polarised, light settings) and 11 s (9×9×9 k-mesh) on 16 vCPUs.", "The learned potential PET-OMat, finite-difference Hessian to precondition DFT's relaxation (2 atoms): 9 s on 4 vCPUs (AMD EPYC).", "VASP, rev-vdW-DF2 relaxation (2 atoms, 6×6×6 k-mesh, 3 steps): 17 s on 16 vCPUs (Intel Xeon).", "VASP, rev-vdW-DF2 single point with band energies (2 atoms, 7×7×7 k-mesh, bands at 98 k-points): 11 s on 16 vCPUs (AMD EPYC).", "Together these used 14 vCPU-minutes."]}}